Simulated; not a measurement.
{"formula": "Ba4Mn3TiO12", "space_group": "R-3m", "property": "Bader charges", "method": {"name": "r²SCAN+U (U = 1.7 eV on Mn and 1.4 eV on Ti), with Bader's analysis of the density", "program": "our DFT code", "known_error": "In our tests on over 100 crystals, our DFT code's and VASP's mean charges of an element differed by 0.01 e in the median, and by about 0.3 e at most, in perchlorates, where our DFT code's match a calculation with all the electrons."}, "notes": ["Sites are numbered by element in the order of the structure's list, and are given only where an element's atoms differ by 0.05 e or more.", "A Bader charge is not an oxidation state: in a salt it's usually smaller, and in an alloy it also counts how the atoms share the space.", "Our own script averages the atoms' charges, and gives any maximum of the density on a bond between two like atoms of a non-metal or metalloid to those atoms.", "The remaining notes are on the crystal's structure and ground state.", "In our tests on oxides, the gap in r²SCAN with a U missed measured ones by 0.5 eV on average, and was about as often too wide as too narrow.", "r²SCAN+U can choose the wrong magnetic order, or give one to a crystal that really has none."], "values": {"mean_charges_e": {"Ba": 1.61, "Mn": 1.95, "Ti": 2.36, "O": -1.22}, "charges_of_unlike_sites_e": {"O1": -1.18, "O2": -1.27}, "mean_basin_volumes_Å3": {"Ba": 21.2, "Mn": 6.6, "Ti": 7.0, "O": 12.2}}, "structure": {"cell": {"a": 5.667, "c": 27.799}, "sites": [["Ba", "6c", 0, 0, 0.2125], ["Ba", "6c", 0, 0, 0.3729], ["Mn", "3a", 0, 0, 0], ["Mn", "6c", 0, 0, 0.0901], ["Ti", "3b", 0, 0, 0.5], ["O", "18h", 0.1471, 0.8529, 0.956], ["O", "18h", 0.1662, 0.8338, 0.1263]], "relaxed_in": "r²SCAN+U (U = 1.7 eV on Mn and 1.4 eV on Ti)", "starting_structure": "a guess, made by putting other elements into another crystal's structure, and relaxing or resizing it with learned potentials"}, "ground_state": {"method": "r²SCAN+U", "program": "our DFT code", "energy_above_hull_meV_per_atom": 0, "magnetic_order": "antiferromagnetic"}, "run_times": {"this_property": ["Our DFT code, r²SCAN+U single point with Bader charges (40 atoms, 100 k-points, spin-polarised): 57 s on 16 vCPUs (AMD EPYC)."]}}